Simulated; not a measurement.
{"material": "amorphous SiO₂/largely crystalline HfO₂ with an oxide layer of 75% Sn and 25% Mg", "family": "dipole layers between amorphous silica and largely crystalline hafnia", "design": {"dopant": "Sn", "codopant": "Mg", "share": 25}, "added_cations_1e14_per_cm2": {"Mg": 1.81, "Sn": 5.44}, "method": "Learned potentials made this structure. NEP89 quenched the two films, and PET-MAD relaxed them, and then, with every mass set to 25 u, melted the middle of the stack at 5000 K, held it at 3200 K for 4.5 ps, cooled it to 1400 K in 9 ps and then to 100 K, and relaxed it. r²SCAN at 500 eV (PAW, Γ point, dipole correction) then relaxed it for up to 12 steps, towards 0.12 eV/Å. Atoms tagged 0 stayed where the potentials put them, and those tagged 2 moved as one body. The undoped stacks' and crystalline oxides' values were calculated beforehand in the DFT code, with the same PAW files. A threshold shift is the vacuum step of a blank, which is the same stack with a layer of HfO₂, less this stack's.", "check_against_measurements": "This method missed its check: for six elements, differences between mean shifts were 0.32 V off, where 0.25 was allowed and predicting no change gives 0.44. That supports a large change's direction, and not its size. The other quantities are unchecked. No measured shift was compared for Sn.", "limits": "There is no silicon channel, gate metal or fixed charge, and the layer was put at the interface by hand. The potentials have no explicit long-range electrostatics. PET-MAD's energies favour large dipoles more than r²SCAN's do, so it probably exaggerates differences between layers. The slab's free faces can set its gap. The melt's height is fixed by an assumed volume for each oxide, which the added thickness mostly repeats.", "note": "This is one small glass. Its step scatters from glass to glass by 0.6 to 1.2 V, depending on the layer, so only the mean of many is a prediction. A state's shares are as the DFT code divides it among the atoms, and another division would give other shares.", "zero_of_the_shifts": "The blank only adds HfO₂ to HfO₂, which should shift nothing, yet its vacuum step lies 0.26 ± 0.05 V from that of the stack with no layer, for an unknown cause. So the zero of these shifts is unsure by about that much, and those from the blank were mostly more negative than the measured ones. This layer's mean shift is negative from the blank and positive from the stack with no layer, so the calculation doesn't show which way it moves a threshold.", "threshold_shift_of_all_cells_V": {"mean": -0.098, "standard_error": 0.077, "cells": 116, "mean_from_the_stack_with_no_layer": 0.179}, "r2SCAN": {"vacuum_step_hafnia_less_silica_eV": -1.126, "slab_gap_eV": 2.187, "highest_filled_state_shares": {"O": 0.95, "Si": 0.0, "Hf": 0.03, "Mg": 0.0, "Sn": 0.01}, "lowest_empty_state_shares": {"O": 0.6, "Si": 0.03, "Hf": 0.04, "Mg": 0.01, "Sn": 0.32}, "threshold_shift_V": -0.576, "largest_force_left_eV_per_angstrom": 0.114, "dopants": {"Mg": {"effective_coordination_number": 3.9, "oxygen_bond_angstrom": 2.006, "share_of_its_oxygens_on_Si": 0.62, "share_of_its_oxygens_on_Hf": 0.38}, "Sn": {"effective_coordination_number": 4.97, "oxygen_bond_angstrom": 2.049, "share_of_its_oxygens_on_Si": 0.44, "share_of_its_oxygens_on_Hf": 0.52}}, "Si_O_Si_bridges": 40, "oxygens_on_one_Si": 18, "O_O_bonds": 0}, "structure_from_the_learned_potentials": {"cell_angstrom": [10.5, 10.5, 29.0], "elements": "O O O O O Si Si Si Si O Si Si O O O O O O O O Si Si O O Si Si O O O O Si O O Si Si O O Si O O Si Si Si Si O Si O O O O O O Si Si O O O Si O O O O O Si O O O O O Si O O Hf O Hf Hf Hf Hf O O O O O O O O O O O Hf O O O O O O O O O O O O O O Hf Hf Hf O O O O O Hf Hf Hf O O O O O Hf Hf Hf Hf Hf Hf O Hf O Hf Hf O O O O O Hf Hf O O Hf O O O Mg O Mg O O Sn Sn O O O Sn O Sn O Sn Sn O O O O O O", "tags": "0110100111100100111001010110001111000011111110111000011100000000001110012211112111212112212221211212122112122121212112121221222211221111212221121111111111111111111111", "positions_angstrom": [[1.5, 6.109, 8.588], [1.906, 0.941, 12.498], [10.067, 7.047, 12.535], [9.453, 1.032, 5.261], [7.062, 4.846, 17.89], [4.208, 8.184, 6.266], [9.647, 2.476, 6.056], [7.287, 4.37, 16.274], [9.777, 8.246, 11.356], [4.238, 0.155, 11.148], [7.169, 7.031, 11.407], [3.072, 6.487, 8.454], [7.533, 4.379, 7.957], [1.724, 5.039, 17.986], [8.498, 3.562, 5.642], [2.8, 2.696, 7.58], [2.285, 1.467, 9.913], [10.236, 2.53, 13.935], [4.116, 5.474, 14.86], [9.347, 2.106, 7.619], [7.524, 4.675, 6.371], [9.883, 3.729, 14.908], [7.769, 8.031, 7.7], [6.128, 4.057, 9.848], [6.704, 9.218, 7.73], [10.442, 6.463, 8.855], [7.04, 5.662, 15.433], [3.265, 4.152, 5.496], [8.193, 6.123, 5.986], [9.105, 8.671, 5.46], [2.97, 1.204, 11.37], [7.487, 6.015, 10.237], [9.045, 0.651, 9.767], [7.93, 4.578, 9.52], [9.963, 10.041, 5.772], [0.976, 9.902, 5.253], [5.645, 8.907, 6.544], [2.952, 1.328, 8.445], [8.372, 3.19, 10.42], [3.717, 2.658, 11.819], [8.972, 6.638, 13.867], [3.979, 7.054, 15.378], [8.219, 1.609, 10.78], [4.112, 6.717, 11.463], [9.549, 5.174, 9.213], [2.338, 2.895, 6.023], [6.505, 1.269, 10.585], [3.721, 6.617, 9.925], [5.589, 7.453, 11.586], [3.351, 7.867, 7.619], [0.69, 3.065, 5.891], [9.98, 10.101, 7.394], [4.397, 5.188, 6.134], [5.346, 0.186, 9.928], [5.99, 9.349, 9.264], [4.545, 5.232, 12.137], [5.934, 4.643, 5.931], [2.359, 10.478, 5.868], [3.961, 5.355, 7.702], [3.424, 9.337, 5.446], [2.252, 0.192, 7.5], [2.692, 1.472, 5.273], [4.458, 0.77, 8.708], [8.807, 7.499, 6.593], [10.143, 7.243, 7.456], [4.354, 6.725, 5.519], [10.452, 9.557, 11.889], [8.671, 1.22, 12.234], [7.571, 6.287, 12.836], [9.003, 0.622, 8.176], [7.481, 0.161, 7.746], [10.38, 7.618, 10.012], [4.005, 4.973, 23.318], [5.155, 3.222, 23.743], [8.167, 8.43, 19.541], [8.608, 1.292, 19.542], [2.583, 8.522, 19.527], [10.471, 0.724, 13.113], [10.405, 3.231, 23.747], [1.62, 10.265, 20.099], [1.5, 8.144, 17.934], [4.483, 4.613, 18.555], [2.713, 3.229, 23.694], [9.46, 3.255, 19.822], [5.476, 4.973, 21.929], [1.888, 3.252, 20.105], [9.365, 6.751, 19.909], [5.474, 8.474, 21.927], [10.402, 10.23, 23.742], [6.453, 9.408, 14.925], [7.96, 10.229, 23.693], [8.002, 8.478, 21.735], [5.476, 1.476, 21.924], [1.676, 4.866, 13.404], [2.71, 10.226, 23.69], [2.88, 7.321, 12.296], [3.853, 9.859, 18.82], [2.754, 1.481, 21.735], [9.653, 5.04, 18.009], [2.752, 8.48, 21.73], [4.567, 1.703, 19.042], [5.152, 10.225, 23.74], [5.15, 6.723, 23.742], [2.07, 2.273, 17.773], [5.844, 3.068, 18.484], [1.34, 10.231, 22.217], [2.642, 1.397, 19.484], [8.003, 4.977, 21.737], [10.401, 6.727, 23.743], [8.566, 3.468, 15.908], [7.958, 6.732, 23.693], [9.404, 5.058, 14.089], [6.594, 3.225, 22.217], [9.495, 8.9, 15.86], [1.344, 3.232, 22.219], [9.252, 7.97, 17.666], [7.052, 1.447, 18.201], [8.005, 1.48, 21.736], [6.827, 6.567, 20.029], [7.962, 3.229, 23.694], [2.841, 5.099, 19.656], [4.003, 8.474, 23.315], [9.253, 8.478, 23.321], [8.355, 4.964, 19.686], [6.59, 6.725, 22.218], [9.256, 4.977, 23.321], [2.709, 6.73, 23.686], [4.008, 1.475, 23.318], [6.097, 0.467, 13.775], [5.514, 6.566, 18.425], [6.591, 10.226, 22.217], [0.225, 8.48, 21.931], [3.499, 2.722, 14.984], [6.835, 3.421, 20.116], [6.025, 3.232, 16.317], [4.01, 6.928, 19.641], [9.257, 1.48, 23.322], [5.713, 10.326, 18.305], [0.226, 1.484, 21.931], [2.754, 4.975, 21.733], [1.339, 6.729, 22.214], [2.511, 7.606, 15.062], [6.763, 10.153, 20.065], [0.224, 4.979, 21.928], [5.937, 5.88, 13.906], [10.326, 7.161, 14.927], [2.507, 3.697, 16.469], [9.324, 9.977, 19.701], [9.866, 1.522, 18.016], [5.646, 3.247, 11.462], [0.241, 6.691, 18.332], [5.212, 7.8, 14.572], [4.342, 7.09, 16.924], [7.835, 9.906, 16.187], [0.223, 3.276, 18.025], [8.171, 8.068, 14.441], [3.454, 4.07, 13.481], [10.456, 10.205, 14.769], [5.338, 1.847, 14.967], [1.416, 6.827, 13.623], [5.661, 3.383, 13.473], [6.459, 8.408, 18.17], [0.6, 3.824, 15.998], [8.135, 8.331, 11.302], [5.276, 0.199, 16.239], [1.519, 6.649, 20.094]]}, "structure_after_r2SCAN": {"cell_angstrom": [10.5, 10.5, 29.0], "elements": "O O O O O Si Si Si Si O Si Si O O O O O O O O Si Si O O Si Si O O O O Si O O Si Si O O Si O O Si Si Si Si O Si O O O O O O Si Si O O O Si O O O O O Si O O O O O Si O O Hf O Hf Hf Hf Hf O O O O O O O O O O O Hf O O O O O O O O O O O O O O Hf Hf Hf O O O O O Hf Hf Hf O O O O O Hf Hf Hf Hf Hf Hf O Hf O Hf Hf O O O O O Hf Hf O O Hf O O O Mg O Mg O O Sn Sn O O O Sn O Sn O Sn Sn O O O O O O", "tags": "0110100111100100111001010110001111000011111110111000011100000000001110012211112111212112212221211212122112122121212112121221222211221111212221121111111111111111111111", "positions_angstrom": [[1.5, 6.109, 8.588], [1.928, 0.86, 12.503], [10.15, 6.942, 12.536], [9.453, 1.032, 5.261], [7.26, 4.555, 17.929], [4.208, 8.184, 6.266], [9.647, 2.476, 6.056], [7.408, 4.156, 16.302], [9.816, 8.155, 11.388], [4.237, 0.088, 11.136], [7.218, 6.934, 11.473], [3.072, 6.487, 8.454], [7.533, 4.379, 7.957], [1.918, 4.715, 18.004], [8.498, 3.562, 5.642], [2.8, 2.696, 7.58], [2.296, 1.45, 9.921], [10.333, 2.487, 13.842], [4.26, 5.331, 14.824], [9.347, 2.106, 7.619], [7.524, 4.675, 6.371], [9.999, 3.609, 14.908], [7.769, 8.031, 7.7], [6.134, 3.975, 9.783], [6.704, 9.218, 7.73], [10.438, 6.439, 8.844], [7.111, 5.486, 15.54], [3.265, 4.152, 5.496], [8.193, 6.123, 5.986], [9.105, 8.671, 5.46], [2.982, 1.144, 11.371], [7.5, 5.918, 10.299], [9.056, 0.626, 9.766], [7.938, 4.52, 9.521], [9.963, 10.041, 5.772], [0.976, 9.902, 5.253], [5.645, 8.907, 6.544], [2.952, 1.328, 8.445], [8.367, 3.149, 10.453], [3.755, 2.581, 11.825], [9.098, 6.55, 13.877], [4.111, 6.875, 15.433], [8.222, 1.557, 10.796], [4.16, 6.631, 11.457], [9.55, 5.142, 9.194], [2.338, 2.895, 6.023], [6.514, 1.222, 10.584], [3.742, 6.615, 9.921], [5.64, 7.347, 11.634], [3.351, 7.867, 7.619], [0.69, 3.065, 5.891], [9.98, 10.101, 7.394], [4.397, 5.188, 6.134], [5.344, 0.16, 9.921], [5.989, 9.326, 9.254], [4.554, 5.111, 12.071], [5.934, 4.643, 5.931], [2.359, 10.478, 5.868], [3.961, 5.355, 7.702], [3.424, 9.337, 5.446], [2.252, 0.192, 7.5], [2.692, 1.472, 5.273], [4.458, 0.77, 8.708], [8.807, 7.499, 6.593], [10.143, 7.243, 7.456], [4.354, 6.725, 5.519], [10.484, 9.472, 11.913], [8.69, 1.15, 12.24], [7.659, 6.174, 12.885], [9.003, 0.622, 8.176], [7.481, 0.161, 7.746], [10.375, 7.573, 10.012], [4.26, 4.678, 23.336], [5.41, 2.928, 23.761], [8.375, 8.181, 19.566], [8.776, 1.042, 19.56], [2.835, 8.24, 19.544], [10.494, 0.643, 13.115], [10.66, 2.937, 23.765], [1.863, 9.97, 20.113], [1.742, 7.841, 17.96], [4.697, 4.324, 18.618], [2.968, 2.935, 23.712], [9.705, 3.0, 19.828], [5.731, 4.679, 21.947], [2.132, 2.955, 20.127], [9.575, 6.497, 19.927], [5.73, 8.18, 21.945], [10.657, 9.936, 23.76], [6.556, 9.259, 14.912], [8.215, 9.935, 23.71], [8.257, 8.184, 21.753], [5.731, 1.182, 21.942], [1.764, 4.771, 13.47], [2.965, 9.932, 23.708], [2.949, 7.235, 12.323], [4.086, 9.559, 18.784], [3.009, 1.187, 21.752], [9.841, 4.806, 18.015], [3.008, 8.186, 21.748], [4.777, 1.408, 19.06], [5.407, 9.931, 23.757], [5.405, 6.429, 23.76], [2.22, 1.964, 17.778], [6.045, 2.778, 18.513], [1.596, 9.937, 22.234], [2.855, 1.11, 19.485], [8.258, 4.683, 21.755], [10.656, 6.433, 23.761], [8.675, 3.275, 15.862], [8.214, 6.437, 23.711], [9.512, 4.987, 14.174], [6.849, 2.931, 22.235], [9.582, 8.78, 15.918], [1.599, 2.937, 22.237], [9.478, 7.77, 17.696], [7.251, 1.186, 18.18], [8.26, 1.186, 21.754], [7.043, 6.269, 20.048], [8.217, 2.934, 23.712], [3.042, 4.807, 19.669], [4.258, 8.18, 23.333], [9.508, 8.184, 23.338], [8.566, 4.701, 19.705], [6.845, 6.431, 22.236], [9.511, 4.683, 23.339], [2.964, 6.436, 23.704], [4.263, 1.181, 23.336], [6.24, 0.338, 13.762], [5.716, 6.28, 18.448], [6.846, 9.932, 22.235], [0.48, 8.186, 21.948], [3.618, 2.554, 14.948], [7.09, 3.094, 20.124], [6.152, 3.013, 16.326], [4.227, 6.637, 19.672], [9.512, 1.186, 23.34], [5.945, 10.051, 18.266], [0.481, 1.19, 21.949], [3.009, 4.681, 21.75], [1.594, 6.435, 22.232], [2.653, 7.451, 15.114], [6.984, 9.906, 20.056], [0.48, 4.685, 21.946], [6.076, 5.7, 13.98], [10.459, 7.106, 14.921], [2.62, 3.394, 16.478], [9.522, 9.738, 19.712], [9.992, 1.278, 17.992], [5.661, 3.239, 11.431], [0.439, 6.445, 18.363], [5.334, 7.654, 14.642], [4.498, 6.81, 16.971], [7.851, 9.647, 16.316], [0.393, 3.011, 18.034], [8.275, 7.942, 14.476], [3.529, 3.952, 13.485], [10.416, 10.152, 14.793], [5.454, 1.698, 14.94], [1.536, 6.733, 13.661], [5.756, 3.292, 13.442], [6.649, 8.114, 18.22], [0.723, 3.586, 15.995], [8.174, 8.237, 11.37], [5.383, 0.047, 16.215], [1.733, 6.364, 20.107]]}, "run_times": ["melt and quench of 2 cells with the learned potential PET-MAD, 64 runs (166 atoms): 2,126 to 6,181 s each on 4 vCPUs (AMD EPYC, Intel Xeon).", "r²SCAN relaxation, 127 runs (166 atoms): 137 to 1,280 s each on 16 vCPUs (AMD EPYC, Intel Xeon).", "HSE06 single point, 4 runs (166 atoms): 487 to 764 s each on 16 vCPUs (AMD EPYC, Intel Xeon)."]}